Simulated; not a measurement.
{"formula": "Ba3Cr2S6", "space_group": "R-3c", "property": "dielectric response", "method": {"name": "r²SCAN finite displacements for the vibrations and the Born charges, by forces and Berry phases, and PBEsol+U (U = 2.8 eV on Cr) perturbation theory for the electronic permittivity, at 0 K, in its magnetic order", "program": "dft", "known_error": "In our tests on magnetic insulators, nearly all with a U, PBEsol's electronic permittivity on its own structures was typically 17% above the measured one (17 crystals, whose mean errors ran from 5 to 40%), and in CrN, where it stood in as it does here, both permittivities were about 35% above those of one measured film."}, "notes": ["The indices and the reflectance, at normal incidence, hold well below the gap and above the vibrations, and the polarisability is by Clausius and Mossotti's relation. A single permittivity is a mean over directions, and the single index and the reflectance follow from the mean electronic permittivity. The principal indices are listed lowest first, and the birefringence is their spread.", "Tensors have x along a and y in the plane of a and b, and a Born tensor is that of the atom at its site's listed position, with a row for each direction of the field. An element's sites are numbered in the structure's order.", "The listed frequencies are harmonic, at Γ and transverse, with each degenerate set given once. Stability away from Γ wasn't calculated.", "The remaining notes are on the crystal's structure and ground state.", "The measured crystal that matches it was made under high pressure, and may be only metastable at normal pressure.", "r²SCAN can choose the wrong magnetic order, or give one to a crystal that really has none."], "caution": "Some of these results are doubtful; see the notes after them.", "values": {"static_permittivity": 16.0, "electronic_permittivity": 7.56, "ionic_permittivity": 8.43, "refractive_index": 2.75, "principal_refractive_indices": [2.614, 2.614, 3.001], "birefringence": 0.387, "reflectance_below_the_gap": 0.218, "electronic_polarisability_Å3_per_formula_unit": 43.0, "static_permittivity_tensor": [[14.2, 0, 0], [0, 14.2, 0], [0, 0, 19.6]], "electronic_permittivity_tensor": [[6.83, 0, 0], [0, 6.83, 0], [0, 0, 9.01]], "born_charges_e": [{"site": "Ba", "mean": 2.93, "tensor": [[2.81, 0, 0], [0, 3.54, 0.49], [0, 0.16, 2.45]]}, {"site": "Cr1", "mean": 2.52, "tensor": [[1.4, 0, 0], [0, 1.4, 0], [0, 0, 4.77]]}, {"site": "Cr2", "mean": 2.12, "tensor": [[1.44, 0.05, 0], [-0.05, 1.44, 0], [0, 0, 3.48]]}, {"site": "S", "mean": -2.24, "tensor": [[-1.65, 0.42, 0], [0.36, -2.47, -0.15], [0.03, -0.24, -2.6]]}], "infrared_active_frequencies_cm-1": [76, 79, 98, 99, 129, 133, 170, 183, 201, 212, 214, 222, 225, 256, 280, 289, 303], "permittivity_that_each_adds": [0.0, 0.29, 0.22, 0.66, 2.47, 1.12, 0.0, 0.06, 1.85, 0.0, 0.4, 0.06, 0.03, 0.35, 0.02, 0.34, 0.56], "other_optical_frequencies_cm-1": [61, 64, 71, 81, 95, 100, 104, 133, 154, 157, 159, 170, 181, 189, 221, 227, 232, 238, 265, 279, 283, 288, 305, 308, 325], "highest_polar_longitudinal_frequency_cm-1": 329}, "structure": {"cell": {"a": 11.91, "c": 12.81}, "sites": [["Ba", "18e", 0.3854, 0, 0.25], ["Cr", "6a", 0, 0, 0.25], ["Cr", "6b", 0, 0, 0], ["S", "36f", 0.0321, 0.1708, 0.3784]], "relaxed_in": "r²SCAN", "starting_structure": "a measured one from the Crystallography Open Database"}, "ground_state": {"method": "r²SCAN", "program": "dft", "energy_above_hull_meV_per_atom": 26, "magnetic_order": "ferrimagnetic"}, "notes_on_the_results": {"notes": ["Perturbation theory here doesn't take r²SCAN with spin, so the electronic permittivity is PBEsol+U's, on the same structure. HSE06 gave no electronic permittivity. The response to a field didn't converge with the k-points of our usual mesh, and no finer one was run. So PBEsol stood in for HSE06, with a U of 2.8 eV on Cr. In our tests PBEsol+U's value was 8 to 34% above HSE06's in seven magnets, and 81% in one with a narrow gap, so it doesn't compare well with another crystal's in HSE06.", "Of the 8.43 that the ions add to the mean permittivity, 2.47 comes from the vibration at 129 cm⁻¹ (kinetic energy 46% S, 28% Cr and 26% Ba), 1.85 from that at 201 cm⁻¹ (74% Cr and 24% S) and 1.12 from that at 133 cm⁻¹ (48% S, 26% Cr and 26% Ba). The lowest vibration that adds 0.1 or more is at 79 cm⁻¹ (87% Ba and 11% S), and adds 0.29. The polar vibrations' mean frequency, weighted by what each adds and taken over inverse squares, is 141 cm⁻¹.", "The lowest optical vibration's kinetic energy is 97% Ba, and the highest one's 100% S.", "With so narrow a gap the electronic permittivity can be far off.", "The structure's symmetry forbids piezoelectricity.", "For comparison, the crystal was relaxed again and calculated wholly in PBEsol, with a U of 2.8 eV on Cr. Its volume there is 3.7% smaller. That gives a mean electronic permittivity of 7.74 and a static one of 15.3, with the lowest vibration at 65 cm⁻¹. That relaxation, and any run in PBEsol with phonons or Berry phases, count in this record's times, but not in its values.", "The remaining notes are on the crystal's structure and ground state.", "Without a U, the gap in r²SCAN of a compound with moments on an open d shell can be several times too narrow."]}, "run_times": {"this_property": ["r²SCAN finite-difference Γ-point phonons with their ground state (22 atoms, 54 k-points, spin-polarised): 6.4 min on 16 vCPUs (AMD EPYC).", "r²SCAN single point with Berry-phase polarisation, 13 runs (22 atoms, 5×5×5 k-mesh, spin-polarised): 2.3 to 9.5 min each on 16 vCPUs (AMD EPYC), summing to 74 min.", "HSE06 single point (22 atoms, 3×3×3 k-mesh, spin-polarised): 74 s on 16 vCPUs (AMD EPYC).", "HSE06 DFPT permittivity and Born charges with their ground state (22 atoms, 3×3×3 k-mesh, spin-polarised): 39 min on 32 vCPUs (AMD EPYC).", "PBEsol+U single point (22 atoms, 3×3×3 k-mesh, spin-polarised): 16 s on 4 vCPUs (AMD EPYC).", "PBEsol+U single point, 3 runs (22 atoms, spin-polarised): from 9 s (108 k-points) to 18 s (128 k-points) on 16 vCPUs (AMD EPYC), summing to 37 s.", "PBEsol+U single point with band energies, 10 runs (22 atoms, 108 k-points, spin-polarised): from 10 s to 32 s (both of those: bands at 6 k-points) on 16 vCPUs, summing to 3.5 min.", "PBEsol+U DFPT permittivity and Born charges with their ground state (22 atoms, 54 k-points, 288-point k-mesh for the field's response in a reduced basis, spin-polarised): 5.4 min on 32 vCPUs (AMD EPYC).", "PBEsol+U relaxation (22 atoms, 54 k-points, spin-polarised, 5 steps): 13 s on 16 vCPUs (AMD EPYC).", "PBEsol+U DFPT Γ-point phonons, permittivity and Born charges with their ground state (22 atoms, 54 k-points, 288-point k-mesh for the field's response in a reduced basis, spin-polarised): 20 min on 32 vCPUs (AMD EPYC).", "Together these used 57 vCPU-hours."]}}